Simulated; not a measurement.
{"formula": "KErSnI6", "space_group": "P312", "property": "effective masses", "method": {"name": "r²SCAN+rVV10 without spin–orbit coupling or phonons, as the bare bands' conductivity masses, averaged over each edge's carriers at 300 K", "program": "Our DFT code and BoltzTraP2 26.3.1"}, "notes": ["A carrier's mass is the harmonic mean over directions.", "The distance to the next band is the least at one k-point, among the states within 0.1 eV of the edge.", "Spin–orbit coupling on its heavy atoms can change the masses markedly.", "Real 4f levels, which are left out, can lie within the gap, and then take the place of a band edge.", "Coordinates of k are in the reciprocal axes of the conventional cell.", "The remaining notes are on the crystal's structure and ground state.", "Er is calculated as trivalent, with its 4f electrons held in the core, so their moment and levels are left out. Its PAW file is pslibrary's, regenerated with an added f projector that was set by agreement with VASP.", "The gap in r²SCAN+rVV10 is usually too narrow, but the 4f levels that are left out, above all Pr's and Tb's, can really lie inside a wide gap, and make the real one narrower still.", "With spin–orbit coupling a gap in r²SCAN+rVV10 is usually too narrow, so it needn't be nearer the real one than the gap without.", "The ground state's values with spin–orbit coupling are our DFT code's without it, plus the changes that VASP finds in r²SCAN, since our DFT code can't add it with our PAW files that hold 4f electrons in the core."], "caution": "Some of these results are doubtful; see the notes after them.", "values": {"electron_mass_mₑ": 2.6, "electron_masses_by_direction_mₑ": {"in the ab plane": 2.4, "along c": 3.0}, "electron_density_of_states_mass_mₑ": 3.8, "effective_density_of_conduction_states_at_300_K_per_cm3": 1.9e+20, "conduction_bottom_at": "near k = (0.67, −0.33, 0.22)", "distance_to_the_next_conduction_band_eV": 0.09, "hole_mass_mₑ": 3.3, "hole_masses_by_direction_mₑ": {"in the ab plane": 3.9, "along c": 2.5}, "hole_density_of_states_mass_mₑ": 8.0, "effective_density_of_valence_states_at_300_K_per_cm3": 5.7e+20, "valence_top_at": "near k = (0.67, −0.33, 0.22)", "distance_to_the_next_valence_band_eV": 0.58}, "structure": {"cell": {"a": 7.91, "c": 7.309}, "sites": [["K", "1a", 0, 0, 0], ["Er", "1d", "1/3", "2/3", 0.5], ["Sn", "1f", "2/3", "1/3", 0.5], ["I", "6l", 0.0155, 0.3712, 0.2598]], "relaxed_in": "r²SCAN+rVV10", "starting_structure": "a calculated one from the Alexandria database"}, "ground_state": {"method": "r²SCAN+rVV10", "program": "our DFT code", "energy_above_hull_meV_per_atom": 19, "magnetic_order_without_4f_moments": "none"}, "notes_on_the_results": {"notes": ["The remaining notes are on the crystal's structure and ground state.", "The ground state's band edges weren't searched for again with spin–orbit coupling, so its gap with that may be too wide."], "on_the_method": {"known_error": "We have no test on bands as narrow as its holes', whose masses depend strongly on the functional, and whose real carriers often hop as small polarons."}}, "run_times": {"this_property": ["Our DFT code, r²SCAN+rVV10 single point with band energies, 2 runs (9 atoms, 36 k-points): 21 s (bands at 2 k-points) and 28 s (bands at 24 k-points) on 4 vCPUs (Intel Xeon).", "Our DFT code, r²SCAN+rVV10 single point with band energies, 4 runs (9 atoms, 36 k-points): from 13 s (bands at 261 k-points) to 47 s (bands at 320 k-points) on 16 vCPUs, summing to 1.8 min.", "BoltzTraP2, band interpolation and Boltzmann transport (9 atoms, 6 bands, 399 irreducible k-points): 4 s on 4 vCPUs (AMD EPYC).", "Together these used 32 vCPU-minutes."]}}